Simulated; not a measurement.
{"property": "capture of carriers at a defect's level", "host": "α-Al₂O₃", "formula": "Al2O3", "space_group": "R-3c", "defect": "F on a site of O next to an interstitial H", "symbol": "F_O–H_i", "level": "(+3/+2)", "series": ["Capture at the levels of F_O–H_i in α-Al₂O₃", "Capture at the (+3/+2) level of F_O in α-Al₂O₃, alone and with a neighbouring defect", "Capture at the (+3/+2) level of H_i in α-Al₂O₃, alone and with a neighbouring defect"], "method": "Every value is calculated by DFT, and not measured, in our plane-wave PAW DFT code. Each is under its method's name: the screened hybrid HSE06; DD-r²SCAN, which is r²SCAN with a share of 1/ε∞ = 0.322 of unscreened exact exchange; the middle-range hybrid HISS; or plain r²SCAN, whose gap is too narrow. The cell has 190 sites, on r²SCAN's lattice, with one mean-value k-point and smooth cutoffs centred on 510 eV (HSE06 and HISS) and 570 eV (DD-r²SCAN and r²SCAN). Each charge's start came from a search of many sites, shapes and spins in r²SCAN and HSE06, on an earlier build. HSE06 relaxed those starts. To find two states that a downhill path joins, one charge's structure is then given the other charge and relaxed. Each method relaxed both states at those spins, and followed each along the line through the minima, with closed shells kept unpolarised. Lower electronic states were searched for at both minima's structures, and not at the other points. The points take a looser SCF tolerance than the default, which moved a test's energy by under 0.2 meV. Where the carrier leaves its orbital on the defect, the difference of the two curves is extended as a straight line. Levels have Kumagai and Oba's correction (Phys. Rev. B 89, 195205), and count from that method's own band edges. The ions beyond the cell are added, as a second vibration that a point charge displaces, to the relaxation energies, Huang–Rhys factors, light, barriers and cross-sections. Cross-sections follow Alkauskas, Yan and Van de Walle (Phys. Rev. B 90, 075202), on each method's anharmonic curves. All take HSE06's electron–phonon coupling with the bands within 26 meV of the edge, uncorrected for the cell's charge, and a point charge's Sommerfeld factor at HSE06's harmonic mean mass. That analysis is by our own code. There is no spin–orbit coupling, dispersion term, vibrational entropy or narrowing of the gap by vibrations.", "lab_check": {"result": "This kind missed most of the marks that were set before it was compared with measurements. Only its levels passed. The figures are HSE06's, mostly for Si, Ge and GaN, and no gate oxide or silicon nitride was checked.", "levels": "Passed in HSE06 and DD-r²SCAN, and missed in the other two. 55 of 57 were found, and missed by 0.13 eV on average (10% of the gap), and by up to 0.67. DD-r²SCAN's missed by 0.13, HISS's by 0.18 and r²SCAN's by 0.28. Differences within a host missed by 0.14 eV, which is 90% of their mean size, though those over 0.2 eV had the right sign in 93% of pairs. The only three in oxides (Ga₂O₃ and ZnO) were all about 0.4 eV too shallow (34 to 71% of their depth). HSE06's gaps of GaN and AlN are 8% too narrow, and the other hybrids' 5 to 16% too wide. Oxides' gaps may be further off.", "relaxation_energies": "Missed. 20 were too large by 0.17 eV on average (53% of the measured mean), as an offset and not a factor, and the other hybrids' were larger still. In GaN about 0.07 eV of that comes from how the measured ones are defined. Changes within a host were good to 28%, and those over 0.1 eV had the right sign in 96% of pairs. Ten phonon energies were 37% too low, largely as they leave out the ions beyond the cell.", "light": "Missed. All 16 energies were too low, by 0.45 eV on average (17%; DD-r²SCAN's missed by 12% and HISS's by 11%) and by up to 1.3 in ZnO, though changes over 0.2 eV within a host all had the right sign. Ten widths in GaN were within 11% on average, but their order was unreliable.", "cross_sections": "Missed badly. 30 of 44 got a value. The 16 that release under three times their relaxation energy were off by a median factor of 10, and by up to 10⁵. The other 14 were off by a median factor of about 6,000, and by up to 10¹⁰ or more, nearly all too low, as were all 7 at attractive centres.", "barriers": "Missed. The cross-sections' own had a value for only 11, which missed by 0.02 eV on average, or as much as their size. Of the 16 classical barriers on the curves, 8 were under 0.1 eV, and the rest were 0.12 to 2.3 eV. So a high barrier or a small cross-section here doesn't show that the real capture is slow."}, "known_error": "A random sample, of 69 levels of 25 defects, was repeated in HSE06 in a cell about twice as large, at one k-point. In gaps over 2 eV the levels moved by 0.3% of the gap on average, the relaxation energies by 1.5% of their mean and the barriers by 5% of theirs. In narrower gaps those were 1.3%, 7% and 27%, the last mostly in a few cases. Cross-sections typically moved under twofold, but at worst by over 10⁵ (in Ge). By the later, fuller set of those repeats, about one in nine distances between the minima, and one in seven Huang–Rhys factors, moved by 10% or more. Searching 26 crossings in all coordinates changed their barriers by about 20% of their mean, and lowered 5 by over 0.1 eV. In a small cell, VASP's HSE06 repeated 172 sums of the two relaxation energies to 0.3% of their mean in the wider gaps, and to 0.5% in the narrower. In one more it ended in another electronic state, and was 55% higher. A barrier that rests on an extended curve is rough. Searching 61 defects again, with three times the random moves, found a lower state at 7 of their 183 stable charges (4%).", "definitions": "Q is the mass-weighted distance along the straight line from the higher charge's minimum (x = 0) to the lower's (x = 1). A charge's relaxation energy is its energy at the other's structure above its own minimum. Its phonon energy is from the cell's curvature along Q about that minimum, and its Huang–Rhys factor counts the phonons in its relaxation. A barrier on the curves is the least classical energy at which the two states meet, with the carrier at its band's edge. Tunnelling or a crossing off the line can make a real activation energy far lower, and a repulsive centre's field adds to it. Marcus's is (released − λ)²/4λ, for the mean relaxation energy λ, where the two are within twofold. A capture is inverted if it releases more than the final charge's relaxation energy. Light's energies are vertical ones, between the level and that band's edge. They're given where they lie in the gap and both charges keep the carrier on the defect, and don't show that it glows. A width is at half height, for a Gaussian. It takes one vibration along the line for all those in the cell, and so is narrower than they would give wherever soft and stiff ones both take part. A cross-section is for direct capture by many phonons alone, into one final structure, and is the coefficient over √(3kT/m), with the density-of-states mass. It leaves out capture through excited or hydrogen-like states, other vibrations, Auger capture and light, so a real one can be far larger. The carrier is taken to be in its band, though many oxides trap holes by themselves. A host's atom between the sites, with an empty site beside it, has sometimes just swung aside by about 1 Å, with its bonds whole. A small v is a vacancy.", "notes_with_values_in_HSE06_unless_they_name_another_method": ["Some of these results are doubtful; see the notes after them."], "band_gap_eV": {"HSE06": 8.11, "DD-r²SCAN": 10.15, "HISS": 9.45, "r²SCAN": 7.15}, "level_above_valence_band_eV": {"HSE06": 0.12, "DD-r²SCAN": 1.17, "HISS": 0.63, "r²SCAN": -0.49}, "distance_between_the_minima_u½Å": {"HSE06": 1.62, "DD-r²SCAN": 1.7, "HISS": 1.7, "r²SCAN": 1.41}, "longest_move_of_an_atom_Å": {"HSE06": 0.16, "DD-r²SCAN": 0.19, "HISS": 0.19, "r²SCAN": 0.14}, "part_of_each_relaxation_energy_from_ions_beyond_the_cell_eV": 0.39, "states": [{"charge": 3, "net_spin_μB": 1, "structure_in_HSE06": "One Al lies between the sites, with 6 O at 1.80 to 2.04 Å. One F lies on a 4-fold site of O, with 3 Al at 1.91 to 2.06 Å. One H lies between the sites, with 1 O at 0.99 Å. A 6-fold site of Al is empty, 1.54 Å from the Al, 2.08 Å from the F and 1.39 Å from the H.", "relaxation_is_a_rough_one_from_an_extended_curve_in": "HSE06 and r²SCAN", "relaxation_energy_eV": {"HSE06": 1.27, "DD-r²SCAN": 1.6, "HISS": 1.58, "r²SCAN": 1.08}, "phonon_energy_meV": {"HSE06": 56, "DD-r²SCAN": 60, "HISS": 60, "r²SCAN": 48}, "Huang_Rhys_factor": {"HSE06": 19.0, "DD-r²SCAN": 24.0, "HISS": 23.0, "r²SCAN": 18.0}}, {"charge": 2, "net_spin_μB": 0, "structure_in_HSE06": "One Al lies between the sites, with 6 O at 1.80 to 2.07 Å. One F lies on a 4-fold site of O, with 3 Al at 1.88 to 2.11 Å. One H lies between the sites, with 1 O at 0.98 Å. A 6-fold site of Al is empty, 1.54 Å from the Al, 2.10 Å from the F and 1.38 Å from the H.", "relaxation_energy_eV": {"HSE06": 1.57, "DD-r²SCAN": 1.73, "HISS": 1.74, "r²SCAN": 1.29}, "phonon_energy_meV": {"HSE06": 62, "DD-r²SCAN": 65, "HISS": 65, "r²SCAN": 62}, "Huang_Rhys_factor": {"HSE06": 23.0, "DD-r²SCAN": 24.0, "HISS": 24.0, "r²SCAN": 18.0}}], "electron_capture": {"reaction": "F_O–H_i(+3) + e⁻ → F_O–H_i(+2)", "centre": "attractive", "energy_released_eV": {"HSE06": 7.99, "DD-r²SCAN": 8.98, "HISS": 8.82, "r²SCAN": 7.64}, "barrier_on_the_curves_eV": {"HSE06": "over 2.5", "DD-r²SCAN": "over 2.5", "HISS": "over 2.5", "r²SCAN": "over 2.5"}, "Marcus's_barrier_eV": {"HSE06": "over 2.5", "DD-r²SCAN": "over 2.5", "HISS": "over 2.5", "r²SCAN": "over 2.5"}, "emitted_light_eV": {"HSE06": 6.42, "DD-r²SCAN": 7.24, "HISS": 7.08, "r²SCAN": 6.35}, "its_width_at_0_K_eV": {"HSE06": 0.81, "DD-r²SCAN": 0.83, "HISS": 0.83, "r²SCAN": 0.79}, "doubts_on_the_cross_section": "In HSE06 the capture releases over three times its relaxation energy, where one vibration gives far too little, and other routes usually take over. The coupling along the line is very weak, as it is where symmetry forbids it, so other vibrations, or a band just past the edge, may carry the capture. An attractive centre often captures much faster through its hydrogen-like states.", "direct_multiphonon_cross_section_at_300_K_cm²": {"HSE06": "under 1e-24", "DD-r²SCAN": "under 1e-24", "HISS": "under 1e-24", "r²SCAN": "under 1e-24"}, "in_HSE06": {"coupling_eV_per_u½Å": 0.001, "coupling_taken_at": "F_O–H_i(+3)", "Sommerfeld_factor_at_300_K": 30.0}}, "hole_capture": {"reaction": "F_O–H_i(+2) + h⁺ → F_O–H_i(+3)", "centre": "repulsive", "energy_released_eV": {"HSE06": 0.12, "DD-r²SCAN": 1.17, "HISS": 0.63, "r²SCAN": -0.49}, "barrier_rests_on_an_extended_curve_in": "r²SCAN", "barrier_on_the_curves_eV": {"DD-r²SCAN": 0.03}, "Marcus's_barrier_eV": {"HSE06": 0.3, "DD-r²SCAN": 0.04, "HISS": 0.16, "r²SCAN": 0.59}, "absorbed_light_that_frees_the_carrier_eV": {"HSE06": 1.69, "DD-r²SCAN": 2.91, "HISS": 2.37, "r²SCAN": 0.8}, "doubts_on_the_cross_section": "A point charge overstates the repulsion of so heavy or weakly screened a carrier.", "direct_multiphonon_cross_section_at_300_K_cm²": {"HSE06": 3.3e-24, "DD-r²SCAN": 3.9e-20, "HISS": 6e-22, "r²SCAN": "under 1e-24"}, "its_range_among_the_hybrids_in_decades": 4.1, "in_HSE06": {"coupling_eV_per_u½Å": 0.051, "coupling_taken_at": "F_O–H_i(+3)", "Sommerfeld_factor_at_300_K": 5.9e-06, "coefficient_at_300_K_cm³_per_s": 2.6e-17, "cross_section_cm²": {"150 K": "under 1e-24", "450 K": 1.8e-22}, "its_activation_energy_near_300_K_eV": 0.27}}, "agreement_between_methods": {"the_level_lies": {"in the gap's lower half": "HSE06, DD-r²SCAN and HISS", "outside the gap": "r²SCAN"}, "the_lower_barrier_on_the_curves_is": {"the hole's": "HSE06, DD-r²SCAN, HISS and r²SCAN"}, "the_electron's_capture_is": {"inverted": "HSE06, DD-r²SCAN, HISS and r²SCAN"}, "the_hole's_capture_is": {"not inverted": "HSE06, DD-r²SCAN, HISS and r²SCAN"}, "range_of_λ_among_the_hybrids_as_percent_of_its_mean": 16}, "atoms_in_HSE06": {"orbital_that_takes_the_carrier": "By Löwdin's projections at x = 0.5 and one k-point, which can make like atoms differ, it has 62% on O8 (mostly p) and 19% on O10 (mostly p), and 6% on the half of the atoms that is furthest from the defect.", "bonds_and_near_distances_that_change_most_Å_from_+3_to_+2": ["O8–O10 2.42 → 2.65", "Al4–O8 1.989 → 1.842", "Al5–O9 1.920 → 2.058", "Al5–O8 1.922 → 1.803", "Al7–O10 2.040 → 1.943", "O11–Al6 1.865 → 1.961", "Al6–O8 1.872 → 1.802"], "columns": "atom | place at x = 0, in Å from the defect's middle | move to x = 1, in Å | moments at x = 0 and 1, in μB | Bader charges likewise", "nearest_atoms": ["Al1 | -0.10 0.18 -1.65 | 0.00 0.01 0.01 | 0.00 0.00 | 2.58 2.58", "F1 | 1.40 0.20 1.30 | 0.05 -0.02 -0.03 | 0.00 0.00 | -0.93 -0.93", "H1 | -1.17 -0.55 0.46 | 0.02 0.00 0.01 | 0.00 0.00 | 0.63 0.63", "O1 | -0.91 -1.08 1.25 | -0.01 -0.04 -0.01 | 0.00 0.00 | -1.53 -1.54", "O2 | -1.76 0.23 -0.91 | -0.01 -0.01 -0.03 | 0.01 0.00 | -1.70 -1.71", "O3 | 0.78 1.58 -0.95 | 0.03 0.00 -0.04 | 0.01 0.00 | -1.71 -1.72", "O4 | 0.64 -1.32 -0.98 | 0.00 0.00 -0.01 | 0.00 0.00 | -1.72 -1.72", "Al2 | 2.26 1.59 0.31 | -0.01 0.00 0.00 | 0.00 0.00 | 2.60 2.60", "Al3 | 2.31 -1.28 2.12 | -0.01 0.01 0.00 | 0.00 0.00 | 2.60 2.60", "O5 | 1.38 0.11 -3.00 | 0.01 -0.01 -0.01 | 0.00 0.00 | -1.74 -1.74", "O6 | -0.83 1.50 -2.98 | 0.00 0.00 0.00 | 0.00 0.00 | -1.74 -1.74", "O7 | -0.95 -1.10 -3.00 | 0.00 -0.01 -0.01 | 0.00 0.00 | -1.73 -1.73", "Al4 | -0.17 0.18 2.63 | -0.05 0.05 -0.08 | 0.01 0.00 | 2.59 2.59", "O8 | -0.96 1.54 1.41 | 0.09 -0.08 -0.07 | 0.69 0.00 | -1.09 -1.70", "Al5 | -2.56 1.56 0.35 | 0.14 -0.02 0.08 | 0.01 0.00 | 2.59 2.59", "Al6 | -0.06 3.04 2.09 | -0.07 -0.10 -0.03 | 0.01 0.00 | 2.59 2.59", "O9 | -3.96 1.53 -0.96 | 0.01 0.01 0.01 | 0.00 0.00 | -1.73 -1.72", "O10 | -1.58 2.88 3.33 | 0.00 0.06 0.09 | 0.18 0.00 | -1.58 -1.72", "O11 | 0.62 4.19 3.39 | -0.01 0.00 -0.01 | 0.00 0.00 | -1.73 -1.72", "Al7 | -0.10 2.91 4.73 | -0.03 0.02 -0.03 | 0.00 0.00 | 2.59 2.59"]}, "curves_in_HSE06": {"columns": "x | Q in u½Å | the cell's energy in eV above its own minimum, of F_O–H_i(+3) | of F_O–H_i(+2). Brackets mark a point that the curve leaves out, as one charge's electrons are changing their state there or before it, and a dash one that wasn't obtained.", "points": ["-1.57 | -2.55 | 2.608 | 7.595", "-1.16 | -1.89 | 1.405 | 5.379", "-0.77 | -1.25 | 0.605 | 3.614", "-0.38 | -0.62 | 0.147 | 2.223", "0.00 | 0.00 | 0.000 | 1.177", "0.25 | 0.41 | 0.061 | 0.667", "0.50 | 0.81 | 0.237 | 0.299", "0.75 | 1.22 | 0.504 | 0.075", "1.00 | 1.62 | (0.770) | 0.000", "1.34 | 2.18 | (0.991) | 0.144", "1.70 | 2.75 | – | 0.606", "2.05 | 3.33 | – | 1.407", "2.42 | 3.93 | – | 2.608"]}, "host_crystal": {"primitive_cell_Å": ["-4.7596 0.0000 0.0000", "2.3798 -4.1219 0.0000", "-2.3798 1.3740 4.3321"], "supercell_matrix": [[-2, -3, -1], [0, 2, -1], [3, 0, -1]], "nearest_image_Å": 12.7, "means_over_directions_in_r²SCAN": {"optical_permittivity": 3.1, "static_permittivity": 10.1, "mean_longitudinal_optical_phonon_meV": 108}, "masses_of_one_band_and_valley_in_HSE06": {"electron": {"density_of_states": 0.38, "harmonic_mean": 0.38}, "hole": {"density_of_states": 2.1, "harmonic_mean": 0.9}}}, "notes_on_the_results": {"notes_with_values_in_HSE06_unless_they_name_another_method": ["This F_O–H_i(+3) lies 0.02 eV above the lowest that was found at that charge. The level between the two charges' lowest states is at 0.14 eV from the valence band's edge.", "In the search for starts this pair at +2 lay above its separated parts at every Fermi level, so there it isn't bound, and would last only while they can't move.", "When the lowest F_O–H_i(+3) was given an electron, it relaxed to a state 0.08 eV above the lowest F_O–H_i(+2).", "In r²SCAN the level lies outside the gap, so one of the two charges would give up its carrier to a band."]}, "run_times": ["HSE06 relaxation and search for lower electronic states in our DFT code, 4 runs (191 atoms): 18 to 39 s each on one H100.", "HSE06 in our DFT code: both charges' relaxations, the points of both curves, and the searches for lower electronic states (191 atoms): 174 s on one H100.", "HSE06 relaxation of the perfect supercell, and band edges in the primitive cell, in our DFT code (190 atoms): 22 s on one H200.", "HSE06 electron–phonon couplings with the band edges in our DFT code (191 atoms): 95 s on one H100.", "DD-r²SCAN in our DFT code: both charges' relaxations, the points of both curves, and the searches for lower electronic states (191 atoms): 220 s on one H100.", "DD-r²SCAN relaxation of the perfect supercell, and band edges in the primitive cell, in our DFT code (190 atoms): 15 s on one H100.", "HISS in our DFT code: both charges' relaxations, the points of both curves, and the searches for lower electronic states (191 atoms): 195 s on one H100.", "HISS relaxation of the perfect supercell, and band edges in the primitive cell, in our DFT code (190 atoms): 28 s on one H200.", "r²SCAN in our DFT code: both charges' relaxations, the points of both curves, and the searches for lower electronic states (191 atoms): 621 s on 32 vCPUs (AMD EPYC 9755).", "r²SCAN relaxation of the perfect supercell, and band edges in the primitive cell, in our DFT code (190 atoms): 20 s on 32 vCPUs (Intel Xeon)."]}